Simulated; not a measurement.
{"formula": "Cr3Al4", "space_group": "I4/mmm", "property": "surface energy and work function", "of": {"face": "(1 0 1)", "termination": "Al, with Cr at 0.45 Å and Al at 0.85 Å beneath it as cut"}, "method": {"name": "r²SCAN on a slab", "program": "dft", "known_error": "In our r²SCAN tests on four faces of Fe and Ni, work functions were 0.25 to 1.0 eV too low, and Fe's mean surface energy matched measurement; other magnets' are untested."}, "notes": ["The slab was started in the crystal's magnetic order, and no other was tried at the face.", "The surface stress is rough: in our test on one face of a metal, it went from 0.8 to 1.9 N/m with the mesh and the thickness.", "The moments are sizes, for each element's outermost atoms, however deep those lie. Each is within a sphere whose radius is about 0.4 of its atom's shortest bond, so a change in that bond at the face changes the value by that alone.", "The slab is bare and stoichiometric. A learned potential (PET-OMat) chose its cut and starting positions, from which r²SCAN relaxed it. A reconstruction may have been missed, and no other thickness was tried.", "The remaining notes are on the crystal's structure and ground state.", "r²SCAN puts the magnetic metals Cr, Fe and Co too low in energy beside many of their compounds, so one that has been made can seem unstable, most of all where that element is among its competing phases.", "r²SCAN can give a metal moments that are too large, or that the real one lacks, and can choose the wrong order."], "values": {"surface_energy_J_per_m2": 1.84, "work_function_eV": 4.22, "tensile_surface_stress_averaged_over_directions_N_per_m": 1.4, "outer_atoms_move_out_from_slab_middle_A": {"Al": 0.08}, "moment_within_spheres_of_topmost_atoms_μB": {"Cr": 3.49}, "their_moment_within_spheres_in_the_crystal_μB": {"Cr": 2.1}}, "structure": {"cell": {"a": 3.032, "c": 21.044}, "sites": [["Cr", "2a", 0, 0, 0], ["Cr", "4e", 0, 0, 0.2814], ["Al", "4e", 0, 0, 0.1485], ["Al", "4e", 0, 0, 0.4308]], "relaxed_in": "r²SCAN", "starting_structure": "a calculated one from the Alexandria database", "slab": {"atoms": 56, "thickness_A": 12.0, "surface_cell": {"a": 3.03, "b": 21.26, "gamma": 90.0}}}, "ground_state": {"method": "r²SCAN", "program": "dft", "energy_above_hull_meV_per_atom": 115, "magnetic_order": "antiferromagnetic"}, "notes_on_the_results": {"notes": ["The cut breaks 27.9 Al–Al (2.72 to 3.03 Å), 24.8 Cr–Al (2.59 to 2.60 Å) and 15.5 Cr–Cr (2.52 to 3.03 Å) bonds per nm², for the two new faces together.", "Another cut of this face gives 1.86 J/m²."]}, "run_times": {"this_property": ["The learned potential PET-OMat, first guess at the structure, which DFT may not use (14 atoms): 11 s on 4 vCPUs (AMD EPYC).", "The learned potential PET-OMat, screening and relaxations of candidate slabs, 4 runs: from 50 s (at most 96 atoms, 1 face) to 2.2 min (at most 96 atoms, 11 faces) on 16 vCPUs (AMD EPYC), summing to 5.2 min.", "r²SCAN relaxation in a fixed cell, 5 runs (spin-polarised, cell with vacuum): from 26 s (14 atoms, 144 k-points, 4 steps) to 8.8 min (56 atoms, 24 k-points, 7 steps) on 16 vCPUs (Intel Xeon), summing to 19 min.", "r²SCAN single point, 8 runs (spin-polarised): from 11 s (14 atoms, 1,296 k-points) to 7.4 min (56 atoms, 54 k-points, cell with vacuum) on 16 vCPUs, summing to 18 min.", "Together these used 11 vCPU-hours.", "These runs were for 5 cuts of its faces together."]}}